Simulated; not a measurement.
{"formula": "SiO2", "space_group": "R-3m", "property": "band gap", "method": {"name": "HSE06, without phonons or spin–orbit coupling, but for the values that name the coupling", "program": "dft"}, "caution": "The crystal's structure or ground state is in some doubt; see the notes after the results.", "structure": {"cell": {"a": 13.601, "c": 14.837}, "sites": [["Si", "36i", 0.0001, 0.2287, 0.1043], ["O", "18f", 0.2624, 0, 0], ["O", "18g", 0.3527, 0, 0.5], ["O", "18h", 0.099, 0.901, 0.8788], ["O", "18h", 0.1201, 0.8799, 0.1304]], "relaxed_in": "r²SCAN", "starting_structure": "a calculated one from the Materials Project"}, "values": {"band_gap_eV": 7.55, "gap_type": "direct", "valence_top_at": "Γ", "conduction_bottom_at": "Γ", "least_direct_gap_eV": 7.55, "band_gap_with_spin_orbit_eV": 7.55}, "measured": ["Measured on SiO2 (phase not stated): band gap 9.0 eV (indirect).", "Measured on SiO2 (quartz, P3121): band gap 9.0 eV (approximate).", "Measured on SiO2 (P42/mnm): optical gap 8.75 eV (single crystal, 290 K, optical absorption threshold)."], "ground_state": {"method": "r²SCAN", "program": "dft", "energy_above_hull_meV_per_atom": 21, "band_gap_eV": 6.58, "magnetic_order": "none"}, "notes_on_the_results": {"notes": ["Spin–orbit coupling doesn't change the gap in r²SCAN on this structure, and so is taken not to change HSE06's.", "The remaining notes are on the crystal's structure and ground state.", "The crystal lies 21 meV per atom above another structure of this formula, a measured one (COD 9005017) in space group P3_221."], "on_the_method": {"known_error": "In our tests on 19 crystals other than halides to which it gave over 6 eV, HSE06 missed the measured gap, mostly an edge of absorption, by 0.65 eV on average, and was usually too narrow."}}, "run_times": {"this_property": ["HSE06 single point with band energies (36 atoms, 2×2×2 k-mesh, bands at 1 k-point): 21 s on 32 vCPUs (AMD EPYC).", "r²SCAN+SOC single point with band energies (36 atoms, 3×3×3 k-mesh, with a search for the band edges over many further k-points): 31 s on 16 vCPUs (AMD EPYC).", "Together these used 19 vCPU-minutes.", "Of these, the runs added for a study of the band edges with spin–orbit coupling (methods run: r²SCAN+SOC) used 8.3 vCPU-minutes.", "A calculation may also rest on runs that weren't added for it."]}}